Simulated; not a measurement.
{"formula": "Rb2NdYSe4", "space_group": "P2/m", "property": "relaxed structure and formation energy", "method": {"name": "r²SCAN+rVV10", "program": "our DFT code"}, "notes": ["A learned potential took the relaxation's first steps, and DFT finished it. No distortion of lower symmetry was looked for, except any that an order of spins or orbitals brings, so the crystal may be unstable against one.", "The hull is built from a list of measured and predicted phases of these elements, in the same method. Most of those were relaxed by a learned potential and then loosely by DFT, which in a few left the potential's cell as it was.", "A label such as Rb1 counts that element's sites, in the structure's order.", "The formation energy is relative to bcc Rb, double hcp Nd, hcp Y (ferromagnetic in r²SCAN+rVV10, unlike the real metal; the moments lower that metal by about 40 meV per Y atom) and trigonal Se.", "Our list of phases has no other structure of this formula, so none was compared.", "Nd is calculated as trivalent, with its 4f electrons held in the core, so their moment and levels are left out. Its PAW file is pslibrary's, regenerated with an added f projector that was set by agreement with VASP.", "Holding 4f in the core leaves false steps in formation energy from one lanthanide to the next. The energy above the hull mostly cancels these steps. A frozen 4f shell overstates the lanthanides' contraction. In our r²SCAN tests against measured cells, insulators' volumes were typically 2% too large with Pr or Nd and 1 to 2% too small with Dy to Tm, against 0.5% too large with Y, La or Lu.", "The gap in r²SCAN+rVV10 is usually too narrow, but the 4f levels that are left out, above all Pr's and Tb's, can really lie inside a wide gap, and make the real one narrower still."], "structure": {"cell": {"a": 7.395, "b": 4.269, "c": 8.281, "beta": 107.3}, "sites": [["Rb", "1a", 0, 0, 0], ["Rb", "1e", 0.5, 0.5, 0], ["Nd", "1f", 0, 0.5, 0.5], ["Y", "1g", 0.5, 0, 0.5], ["Se", "2m", 0.2411, 0, 0.7022], ["Se", "2n", 0.2737, 0.5, 0.3009]], "relaxed_in": "r²SCAN+rVV10", "before_relaxation": {"source": "a calculated one from the Alexandria database", "space_group": "P2/m", "cell": {"a": 7.47, "b": 4.314, "c": 8.387, "beta": 107.28}, "sites": [["Rb", "1a", 0, 0, 0], ["Rb", "1e", 0.5, 0.5, 0], ["Nd", "1f", 0, 0.5, 0.5], ["Y", "1g", 0.5, 0, 0.5], ["Se", "2m", 0.2401, 0, 0.6999], ["Se", "2n", 0.2742, 0.5, 0.3029]]}}, "values": {"formation_energy_eV_per_atom": -2.029, "energy_above_hull_meV_per_atom": 4, "band_gap_eV": 2.2, "gap_is_direct": true, "least_direct_gap_eV": 2.2, "density_g_per_cm3": 4.79, "volume_Å3_per_atom": 31.2, "magnetic_order_without_4f_moments": "none", "dimensions_of_bonding": 3, "is_polar": false, "nearest_neighbours_Å": {"Y–Se": 2.89, "Nd–Se": 2.96, "Rb–Se": 3.39}, "neighbours": {"Rb1": "6 Se (4 at 3.44 and 2 at 3.45 Å) [RbSe₆ octahedron, angles 77 to 103°]", "Rb2": "6 Se at 3.39 Å [RbSe₆ octahedron, angles 76 to 104°]", "Nd": "6 Se (4 at 2.96 and 2 at 2.97 Å) [NdSe₆ octahedron, angles 85 to 95°]", "Y": "6 Se (2 at 2.89 and 4 at 2.90 Å) [YSe₆ octahedron, angles 85 to 95°]", "Se1": "1 Y at 2.89 Å, 2 Nd at 2.96 Å and 3 Rb (2 at 3.39 and 1 at 3.45 Å)", "Se2": "2 Y at 2.90 Å, 1 Nd at 2.97 Å and 3 Rb (1 at 3.39 and 2 at 3.44 Å)"}, "lowest_mixture_of_other_formulas": [{"formula": "RbNdSe2", "space_group": "R-3m", "share_of_atoms": 0.5, "formation_energy_eV_per_atom": -2.024, "structure_is_from": "the Materials Project"}, {"formula": "RbYSe2", "space_group": "R-3m", "share_of_atoms": 0.5, "formation_energy_eV_per_atom": -2.043, "structure_is_by_analogy": true}], "energy_above_that_mixture_meV_per_atom": 4}, "notes_on_the_results": {"notes": ["Through its 6 Se, Nd shares edges with 2 Nd and 4 Y. Through its 6 Se, Y shares edges with 4 Nd and 2 Y. That count leaves out Rb.", "No moments survive from a start with parallel spins.", "The band gap is direct, at Γ. The conduction bands are as low at the zone-boundary point k = (0.5, 0.5, −0.5), to within 0.01 eV. Here k is in the reciprocal axes of the conventional cell."], "on_the_method": {"known_error": "On compounds with a large volume per atom in our tests, it missed measured formation enthalpies by 0.06 eV per atom and volumes by 1.7% on average. Its competing phases and elements may have used any of our builds. Put on one zero, their energies agreed within 0.13 meV per atom in nine of ten, but about one magnetic run in fifty ended in another state."}}, "run_times": {"relaxation_and_ground_state": ["The learned potential PET-OMat, first guess at the structure, which DFT may not use (8 atoms): 10 s on 4 vCPUs (AMD EPYC).", "Our DFT code, r²SCAN+rVV10 single point, 2 runs (8 atoms): 19 s (36 k-points, spin-polarised) and 23 s (160 k-points) on 4 vCPUs (Intel Xeon).", "Our DFT code, r²SCAN+rVV10 relaxation (8 atoms, 36 k-points, 5 steps): 19 s on 4 vCPUs (Intel Xeon).", "Our DFT code, r²SCAN+rVV10 single point with band energies (8 atoms, 36 k-points, bands at 100 k-points): 11 s on 16 vCPUs (Intel Xeon).", "Our DFT code, r²SCAN+rVV10 single point with band energies (8 atoms, 36 k-points, bands at 20 k-points): 16 s on 4 vCPUs (Intel Xeon).", "Together these used 8.7 vCPU-minutes."]}}